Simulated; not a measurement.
{"formula": "TaRhIrCu", "space_group": "F-43m", "property": "relaxed structure and formation energy", "method": {"name": "r²SCAN", "program": "dft", "known_error": "On alloys and other crystals with few anions or none in our tests, it missed measured formation enthalpies by 0.05 eV per atom and volumes by 1.5% on average. Its competing phases and elements may have used any of our builds. Put on one zero, their energies agreed within 0.13 meV per atom in nine of ten, but about one magnetic run in fifty ended in another state."}, "notes": ["A learned potential took the relaxation's first steps, and DFT finished it. No distortion of lower symmetry was looked for, except any that an order of spins or orbitals brings, so the crystal may be unstable against one.", "The values with spin–orbit coupling rest on a further run, with no atom moved. All the others leave it out.", "The hull is built from a list of measured and predicted phases of these elements, in the same method. Most of those were relaxed by a learned potential and then loosely by DFT, which in a few left the potential's cell as it was.", "In our tests the cohesive energies of 22 transition metals missed by 0.4 eV per atom on average, and a compound carries its elements' errors in proportion.", "The states at the Fermi level are averaged over about 0.1 eV.", "The formation energy is relative to bcc Ta, fcc Rh, fcc Ir and fcc Cu.", "Our list of phases has no other structure of this formula, so none was compared."], "structure": {"cell": {"a": 6.122}, "sites": [["Ta", "4a", 0, 0, 0], ["Rh", "4c", 0.25, 0.25, 0.25], ["Ir", "4d", 0.75, 0.75, 0.75], ["Cu", "4b", 0.5, 0.5, 0.5]], "relaxed_in": "r²SCAN", "before_relaxation": {"source": "a calculated one from the Alexandria database", "space_group": "F-43m", "cell": {"a": 6.18}, "sites": [["Ta", "4a", 0, 0, 0], ["Rh", "4c", 0.25, 0.25, 0.25], ["Ir", "4d", 0.75, 0.75, 0.75], ["Cu", "4b", 0.5, 0.5, 0.5]]}}, "values": {"formation_energy_eV_per_atom": -0.49, "energy_above_hull_meV_per_atom": 26, "cohesive_energy_eV_per_atom": 6.59, "band_gap_eV": 0.0, "states_at_fermi_level_per_eV_per_atom": 0.16, "unenhanced_sommerfeld_coefficient_mJ_per_K2_per_mol_of_atoms": 0.37, "density_g_per_cm3": 15.62, "volume_Å3_per_atom": 14.34, "magnetic_order": "none", "formation_energy_with_spin_orbit_eV_per_atom": -0.492, "band_gap_with_spin_orbit_eV": 0.0, "states_at_fermi_level_with_spin_orbit_per_eV_per_atom": 0.17, "dimensions_of_bonding": 3, "is_polar": false, "nearest_neighbours_Å": {"Ir–Cu": 2.65, "Rh–Cu": 2.65, "Ta–Rh": 2.65}, "neighbours": {"Ta": "4 Rh at 2.65 Å, 4 Ir at 2.65 Å and 6 Cu at 3.06 Å", "Rh": "4 Ta at 2.65 Å, 4 Cu at 2.65 Å and 6 Ir at 3.06 Å", "Ir": "4 Cu at 2.65 Å, 4 Ta at 2.65 Å and 6 Rh at 3.06 Å", "Cu": "4 Rh at 2.65 Å, 4 Ir at 2.65 Å and 6 Ta at 3.06 Å"}, "lowest_mixture_of_other_formulas": [{"formula": "TaRh2Cu", "space_group": "I4/mmm", "share_of_atoms": 0.5, "formation_energy_eV_per_atom": -0.489, "structure_is_from": "Alexandria"}, {"formula": "TaIr2", "space_group": "I4_1/amd", "share_of_atoms": 0.375, "formation_energy_eV_per_atom": -0.723, "structure_is_from": "our own calculations"}, {"formula": "Cu", "share_of_atoms": 0.125}], "energy_above_that_mixture_meV_per_atom": 26}, "notes_on_the_results": {"notes": ["No lower state came from starting with parallel spins.", "Its electrons could fill whole bands, but these overlap the next by at least 1.34 eV."]}, "run_times": {"relaxation_and_ground_state": ["The learned potential PET-MAD, first guess at the structure, which DFT may not use (4 atoms): 14 s on 4 vCPUs (AMD EPYC).", "r²SCAN single point, 4 runs (4 atoms): from 4 s (8×8×8 k-mesh, light settings) to 9 s (8×8×8 k-mesh, spin-polarised, light settings) on 4 vCPUs, summing to 27 s.", "r²SCAN relaxation, 2 runs (4 atoms): 8 s (9×9×9 k-mesh, 5 steps) and 21 s (15×15×15 k-mesh, 4 steps) on 4 vCPUs.", "r²SCAN single point with band energies (4 atoms, 9×9×9 k-mesh, bands at 132 k-points): 10 s on 4 vCPUs (Intel Xeon).", "r²SCAN single point with density of states (4 atoms, 13×13×13 k-mesh): 8 s on 4 vCPUs (AMD EPYC).", "r²SCAN+SOC single point with density of states (4 atoms, 13×13×13 k-mesh): 11 s on 16 vCPUs (AMD EPYC).", "Together these used 8.8 vCPU-minutes."]}}